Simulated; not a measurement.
{"formula": "CsKAuF6", "space_group": "Cm", "property": "Mössbauer parameters", "of": {"nucleus": "197Au"}, "method": {"name": "r²SCAN", "program": "dft", "known_error": "Those of linear gold(I) were 11 to 38% too small, and those of square-planar gold(III) up to 1.9 mm/s off, most of all where the measured one is near zero. These runs use the DFT code's usual PAW data, as the ground state did."}, "notes": ["The hyperfine field rests on the calculated magnetic order, leaves out its orbital and dipolar parts, which can be as large, and isn't given as a value. It has hardly been tested at this nucleus, and may be several times off.", "Spin–orbit coupling is left out, which can move the gradients at and beside Au. In our tests it moved some heavy elements' by next to nothing, and Bi's in Bi₂Se₃ by over half.", "The gradients are those of the magnetic state, whose order, uneven filling of the orbitals or slight distortion can give a site a gradient or an asymmetry that the structure's symmetry forbids.", "The remaining notes are on the crystal's structure and ground state.", "r²SCAN can choose the wrong magnetic order, or give one to a crystal that really has none."], "caution": "The crystal's structure or ground state is in some doubt; see the notes after the results.", "values": {"sites": {"Au": {"isomer_shift_mm_per_s": null, "quadrupole_splitting_mm_per_s": -2.67, "Vzz_1e21_V_per_m2": -25.2, "asymmetry": 0.08, "Vzz_axis": "towards a neighbouring F", "contact_hyperfine_field_T": null}}}, "structure": {"cell": {"a": 10.894, "b": 5.964, "c": 4.864, "beta": 89.97}, "sites": [["Cs", "2a", 0, 0, 0], ["K", "2a", 0.3467, 0, 0.5536], ["Au", "2a", 0.671, 0, 0.2934], ["F", "2a", 0.4931, 0, 0.0862], ["F", "2a", 0.8414, 0, 0.5172], ["F", "4b", 0.0998, 0.2662, 0.5204], ["F", "4b", 0.2446, 0.2629, 0.0736]], "relaxed_in": "r²SCAN", "starting_structure": "a calculated one from the Alexandria database"}, "ground_state": {"method": "r²SCAN", "program": "dft", "energy_above_hull_meV_per_atom": 21, "magnetic_order": "antiferromagnetic"}, "notes_on_the_results": {"notes": ["The parameters are for atoms at rest. Velocities are for the γ ray of 77.3 keV. The splitting has the sign of eQVzz, for the ground level's tabulated quadrupole moment Q of +547 mb (Stone, IAEA, INDC(NDS)-0833, 2021).", "At Au the isomer shift comes out as −1.23 mm/s.", "At Au the calculation gives a contact hyperfine field of size 39.5 T.", "By Löwdin's projections in the DFT code, Au's d orbitals hold 8.55 electrons, and dxy + dx²−y² − (dxz + dyz)/2 − dz² is −0.48, with z along the axis of Vzz. These counts move charge from anions to cations, so they compare only between sites with like neighbours, and to about 0.03 electron. A positive imbalance makes Vzz more positive, but uneven p orbitals, which aren't counted, often outweigh it.", "The isomer shift is against a source in Pt, from the density at the nucleus by a straight line that is fitted to the measured shifts of 12 sites. It misses those by nearly a fifth of their range, so the shift isn't given as a value.", "The remaining notes are on the crystal's structure and ground state.", "Without a U, the gap in r²SCAN of a compound with moments on an open d shell can be several times too narrow."]}, "run_times": {"this_property": ["r²SCAN single point with electric field gradients (18 atoms, 144 k-points, spin-polarised): 61 s on 4 vCPUs (Intel Xeon).", "r²SCAN single point (18 atoms, 144 k-points, spin-polarised): 70 s on 16 vCPUs (Intel Xeon).", "Together these used 23 vCPU-minutes."]}}